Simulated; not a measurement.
{"material": "ScAu on 6H-SiC(0001)", "family": "contacts to silicon carbide", "design": {"semiconductor": "6H-SiC", "face": "(0001)", "contact": "ScAu"}, "name": "ScAu on 6H-SiC(0001)", "semiconductor": "6H-SiC", "semiconductor_face": "(0001)", "contact": "ScAu", "contact_structure": "relaxed from COD 1510291", "contact_space_group": "Pm-3m", "spin": "none, so any magnetic order is left out", "terminating_element": null, "segregated_element": null, "method": "Periodic cells of alternating semiconductor and contact, each with two interfaces and its own orientation of the contact, which takes the strain. The learned potential PET-MAD chose each cell's endings and arrangement. Our DFT code then relaxed all but the semiconductor's middle in r²SCAN (PAW, 480 eV). A barrier joins r²SCAN's Fermi level to the bulk's HSE06 band edges through the electrostatic potential in that middle, with spin–orbit coupling in the valence edge. It is the named face's, and the interface energy is the mean of that face's and the opposite one's. The interface energy is against the bulk semiconductor and the strained contact, whose strain energy is the learned potential's, at the chemical potentials given, which are in the middle of any range that is left free, and against the pure element for any added atoms. That with no reservoir has each cell at the potentials that favour it least, of those that the two crystals allow. A relaxation has settled once its forces are under 0.12 eV/Å and the next step promises under 0.03 eV, or once they are under 0.35 eV/Å and two steps have gained under 0.03 eV.", "check_against_measurements": {"summary": "This method failed its comparison with measurements on such contacts. Against 8 published barriers of cleanly laid or reacted contacts on bare 6H-SiC, it was 0.39 eV off (root mean square), and 0.18 eV too high on average. Seven more, on oxygen-covered 3C-SiC, were 0.71 eV too low. Over all 15, the difference between two contacts was 0.51 eV off, which is worse than the 0.41 eV of predicting none, and had the right sign in only 12 of 23 pairs that differ by 0.2 eV or more. Most compounds, and interface energies, are unchecked. The calculated gaps are 0.11 to 0.14 eV under the measured ones in Hara's thesis (Kyoto University). So these values are this method's, and aren't known to be a real contact's.", "properties": {}}, "notes": ["on this polar face the barrier is rough, as the potential's slope in the semiconductor's middle is followed in a straight line to the face", "every interface is clean and at 0 K; the search lets the outer 3 to 4 Å of each crystal mix, which for a reactive metal can take up most or all of the contact, as that may be only 11 Å thick", "the search is short and can miss the lowest arrangement, and the barriers have no image lowering or band bending", "the k-mesh is shifted to leave out the zone's centre, so states at a band's very edge aren't sampled; a negative barrier means that the Fermi level lies in the band, and its size is rough", "VASP supplied the band edges' small steps from the k-mesh to the true extrema, and the spin–orbit shift", "the search could add or remove outer atoms, so the element that meets the contact needn't be the one that usually ends this face"], "electron_barrier_eV": 1.28, "hole_barrier_eV": 1.63, "hse06_band_gap_eV": 2.91, "interface_energy_J_per_m2": 1.56, "interface_energy_with_no_reservoir_J_per_m2": 1.81, "values_are": "means over the cells", "cells_without_a_result": 0, "barrier_standard_error_eV": 0.27, "barrier_standard_error_is": "from these cells' scatter", "chemical_potentials_against_the_elements_eV": {"Si": -0.36, "C": -0.36, "Sc": -0.88, "Au": -0.88}, "cells": [{"contact_face": "(111)", "contact_strains_percent": [-1.8, -1.8], "area_angstrom2": 57.4, "formula": "C56Au18Sc18Si59", "electron_barrier_eV": 1.55, "hole_barrier_eV": 1.36, "interface_energy_J_per_m2": 1.7, "rough_electron_barrier_at_the_opposite_face_eV": 1.66, "k_mesh": [4, 4, 1], "largest_force_eV_per_angstrom": 0.082, "relaxation_settled": true, "thickest_mixed_layer_angstrom": 0.1, "contact_atoms": 36, "contact_atoms_over_3.6_angstrom_from_the_semiconductors": 21, "structure_from_the_learned_potential": {"lattice_angstrom": [[-1.538, 7.993, 0.0], [-6.153, -5.329, 0.0], [2.9, -1.945, 33.742]], "species": ["Au", "Au", "Au", "Sc", "Sc", "Sc", "Au", "Au", "Au", "Sc", "Si", "Si", "Sc", "Si", "Si", "C", "C", "C", "C", "C", "C", "C", "Si", "Si", "Si", "Si", "Si", "Si", "Si", "C", "C", "C", "C", "C", "C", "C", "Si", "Si", "Si", "Si", "Si", "Si", "Si", "C", "C", "C", "C", "C", "C", "C", "Si", "Si", "Si", "Si", "Si", "Si", "Si", "C", "C", "C", "C", "C", "C", "C", "Si", "Si", "Si", "Si", "Si", "Si", "Si", "C", "C", "C", "C", "C", "C", "C", "Si", "Si", "Si", "Si", "Si", "Si", "Si", "C", "C", "C", "C", "C", "C", "C", "Si", "Si", "Si", "Si", "Si", "Si", "Si", "C", "C", "C", "C", "C", "C", "C", "Si", "Si", "Si", "Si", "Si", "Si", "Si", "C", "C", "C", "C", "C", "C", "C", "Si", "Si", "Si", "Si", "Si", "Si", "Sc", "Au", "Au", "Au", "Sc", "Sc", "Sc", "Au", "Au", "Au", "Sc", "Sc", "Sc", "Au", "Au", "Au", "Sc", "Sc", "Sc", "Au", "Au", "Au", "Sc", "Sc", "Sc"], "cartesian_positions_angstrom": [[-5.967, -1.631, -13.812], [-1.3, -0.723, -13.111], [-4.448, 2.806, -12.912], [-6.423, 0.653, -12.278], [-1.542, 2.172, -12.16], [-3.872, -2.403, -12.081], [-2.812, 4.762, -11.552], [-3.646, 0.465, -11.363], [-6.875, 3.226, -11.315], [-1.474, -0.819, -10.108], [-6.096, -3.068, -9.756], [-1.211, 4.402, -9.746], [-3.938, 3.067, -9.659], [-4.813, -0.986, -9.719], [-6.234, 1.4, -9.687], [-1.551, -0.879, -7.906], [-6.15, -3.519, -7.9], [-4.603, 4.376, -7.875], [-3.118, 1.824, -7.871], [-1.535, 4.442, -7.862], [-4.61, -0.888, -7.847], [-6.148, 1.748, -7.836], [-3.066, 0.051, -7.304], [-3.112, 5.338, -7.293], [-0.03, 0.002, -7.293], [-4.565, -2.699, -7.268], [-1.576, 2.651, -7.257], [-6.151, -0.029, -7.18], [-4.614, 2.657, -7.134], [-4.61, -2.664, -5.356], [-6.157, -0.005, -5.316], [-3.081, 0.003, -5.367], [-4.627, 2.657, -5.28], [0.001, 0.01, -5.373], [-1.538, 2.665, -5.349], [-3.074, 5.327, -5.365], [-6.149, -3.547, -4.728], [-1.55, 4.436, -4.717], [-4.604, -0.891, -4.721], [-6.171, 1.777, -4.706], [-1.542, -0.886, -4.743], [-3.071, 1.766, -4.718], [-4.612, 4.45, -4.719], [-6.153, -3.553, -2.831], [-1.538, 4.441, -2.831], [-4.615, -0.888, -2.831], [-6.153, 1.776, -2.831], [-1.538, -0.888, -2.831], [-3.077, 1.776, -2.831], [-4.615, 4.441, -2.831], [-1.538, 0.888, -2.204], [-3.077, 3.553, -2.204], [-6.153, -1.776, -2.204], [-1.538, 6.217, -2.204], [-3.077, -1.776, -2.204], [-4.615, 0.888, -2.204], [-6.153, 3.553, -2.204], [-1.538, 0.888, -0.317], [-3.077, 3.553, -0.317], [-6.153, -1.776, -0.317], [-1.538, 6.217, -0.317], [-3.077, -1.776, -0.317], [-4.615, 0.888, -0.317], [-6.153, 3.553, -0.317], [-4.615, -2.664, 0.314], [-6.153, 0.0, 0.314], [-3.077, 0.0, 0.314], [-4.615, 2.664, 0.314], [0.0, 0.0, 0.314], [-1.538, 2.664, 0.314], [-3.077, 5.329, 0.314], [-4.615, -2.664, 2.206], [-6.153, 0.0, 2.206], [-3.077, 0.0, 2.206], [-4.615, 2.664, 2.206], [0.0, 0.0, 2.206], [-1.538, 2.664, 2.206], [-3.077, 5.329, 2.206], [-1.538, 0.888, 2.831], [-3.077, 3.553, 2.831], [-6.153, -1.776, 2.831], [-1.538, 6.217, 2.831], [-3.077, -1.776, 2.831], [-4.615, 0.888, 2.831], [-6.153, 3.553, 2.831], [-1.538, 0.888, 4.716], [-3.074, 3.557, 4.72], [-6.153, -1.776, 4.72], [-1.538, 6.217, 4.72], [-3.082, -1.776, 4.72], [-4.615, 0.888, 4.72], [-6.15, 3.548, 4.72], [-6.15, -3.555, 5.342], [-1.535, 4.444, 5.355], [-4.619, -0.886, 5.355], [-6.152, 1.772, 5.354], [-1.542, -0.89, 5.343], [-3.076, 1.78, 5.343], [-4.615, 4.441, 5.353], [-3.078, 1.79, 7.225], [-6.142, -3.555, 7.225], [-1.548, -0.894, 7.225], [-4.616, 4.442, 7.234], [-6.156, 1.772, 7.248], [-4.62, -0.881, 7.249], [-1.532, 4.444, 7.249], [-1.551, 7.99, 7.844], [-1.528, 2.659, 7.845], [-3.076, 0.015, 7.844], [-4.606, -2.664, 7.892], [-4.619, 2.675, 7.893], [-3.084, 5.323, 7.892], [-6.154, 0.002, 7.905], [-0.029, 0.009, 9.739], [-3.058, 0.021, 9.741], [-1.533, 2.639, 9.741], [-4.671, -2.611, 9.737], [-3.007, 5.353, 9.738], [-4.634, 2.591, 9.74], [-6.156, 0.002, 9.88], [-6.12, -3.55, 10.36], [-1.554, -0.916, 10.361], [-3.097, 1.806, 10.363], [-4.572, -0.893, 10.375], [-1.569, 4.405, 10.376], [-6.174, 1.819, 10.376], [-4.615, 4.442, 10.941], [-6.758, 3.022, 12.596], [-2.317, 3.298, 12.598], [-3.234, -0.984, 12.602], [-2.192, 6.051, 13.293], [-4.425, 1.542, 13.291], [-5.685, -2.254, 13.286], [-1.529, 0.9, 14.198], [-4.63, 4.444, 14.287], [-6.149, 0.001, 14.979], [-3.434, -0.886, 15.393], [-6.723, 2.744, 15.397], [-2.138, 3.441, 15.395], [-2.465, 6.173, 16.531], [-4.155, 1.692, 16.524], [-5.655, -2.597, 16.354], [-6.128, -0.051, 17.669], [-1.521, 0.866, 17.398], [-4.64, 4.436, 17.224], [-3.526, -1.012, 18.405], [-6.572, 2.698, 18.384], [-2.176, 3.566, 18.331], [-2.436, 6.327, 19.506], [-3.992, 1.63, 19.492], [-5.848, -2.717, 19.429]]}, "structure_relaxed_in_r2scan": {"lattice_angstrom": [[-1.538, 7.993, 0.0], [-6.153, -5.329, 0.0], [2.888, -1.965, 33.729]], "species": ["Au", "Au", "Au", "Sc", "Sc", "Sc", "Au", "Au", "Au", "Sc", "Si", "Si", "Sc", "Si", "Si", "C", "C", "C", "C", "C", "C", "C", "Si", "Si", "Si", "Si", "Si", "Si", "Si", "C", "C", "C", "C", "C", "C", "C", "Si", "Si", "Si", "Si", "Si", "Si", "Si", "C", "C", "C", "C", "C", "C", "C", "Si", "Si", "Si", "Si", "Si", "Si", "Si", "C", "C", "C", "C", "C", "C", "C", "Si", "Si", "Si", "Si", "Si", "Si", "Si", "C", "C", "C", "C", "C", "C", "C", "Si", "Si", "Si", "Si", "Si", "Si", "Si", "C", "C", "C", "C", "C", "C", "C", "Si", "Si", "Si", "Si", "Si", "Si", "Si", "C", "C", "C", "C", "C", "C", "C", "Si", "Si", "Si", "Si", "Si", "Si", "Si", "C", "C", "C", "C", "C", "C", "C", "Si", "Si", "Si", "Si", "Si", "Si", "Sc", "Au", "Au", "Au", "Sc", "Sc", "Sc", "Au", "Au", "Au", "Sc", "Sc", "Sc", "Au", "Au", "Au", "Sc", "Sc", "Sc", "Au", "Au", "Au", "Sc", "Sc", "Sc"], "cartesian_positions_angstrom": [[-5.966, -1.605, -13.807], [-1.337, -0.691, -13.056], [-4.45, 2.826, -12.865], [-6.449, 0.67, -12.261], [-1.564, 2.183, -12.156], [-3.841, -2.4, -12.074], [-2.811, 4.783, -11.534], [-3.671, 0.474, -11.348], [-6.912, 3.238, -11.329], [-1.496, -0.793, -10.096], [-6.116, -3.082, -9.744], [-1.206, 4.425, -9.742], [-3.927, 3.106, -9.638], [-4.802, -1.014, -9.716], [-6.2, 1.416, -9.676], [-1.548, -0.886, -7.907], [-6.152, -3.523, -7.902], [-4.607, 4.372, -7.867], [-3.112, 1.818, -7.877], [-1.529, 4.441, -7.87], [-4.612, -0.894, -7.854], [-6.142, 1.738, -7.837], [-3.061, 0.043, -7.304], [-3.11, 5.336, -7.291], [-0.03, -0.007, -7.292], [-4.567, -2.703, -7.259], [-1.574, 2.652, -7.25], [-6.147, -0.03, -7.176], [-4.608, 2.652, -7.132], [-4.608, -2.666, -5.354], [-6.153, -0.007, -5.317], [-3.077, 0.002, -5.371], [-4.622, 2.655, -5.282], [0.004, 0.007, -5.374], [-1.537, 2.664, -5.349], [-3.071, 5.326, -5.364], [-6.149, -3.55, -4.727], [-1.547, 4.436, -4.717], [-4.601, -0.892, -4.721], [-6.167, 1.776, -4.705], [-1.54, -0.888, -4.74], [-3.069, 1.763, -4.714], [-4.61, 4.449, -4.716], [-6.153, -3.553, -2.831], [-1.538, 4.441, -2.831], [-4.615, -0.888, -2.831], [-6.153, 1.776, -2.831], [-1.538, -0.888, -2.831], [-3.077, 1.776, -2.831], [-4.615, 4.441, -2.831], [-1.538, 0.888, -2.204], [-3.077, 3.553, -2.204], [-6.153, -1.776, -2.204], [-1.538, 6.217, -2.204], [-3.077, -1.776, -2.204], [-4.615, 0.888, -2.204], [-6.153, 3.553, -2.204], [-1.538, 0.888, -0.317], [-3.077, 3.553, -0.317], [-6.153, -1.776, -0.317], [-1.538, 6.217, -0.317], [-3.077, -1.776, -0.317], [-4.615, 0.888, -0.317], [-6.153, 3.553, -0.317], [-4.615, -2.664, 0.314], [-6.153, 0.0, 0.314], [-3.077, 0.0, 0.314], [-4.615, 2.664, 0.314], [0.0, 0.0, 0.314], [-1.538, 2.664, 0.314], [-3.077, 5.329, 0.314], [-4.615, -2.664, 2.206], [-6.153, 0.0, 2.206], [-3.077, 0.0, 2.206], [-4.615, 2.664, 2.206], [0.0, 0.0, 2.206], [-1.538, 2.664, 2.206], [-3.077, 5.329, 2.206], [-1.538, 0.888, 2.831], [-3.077, 3.553, 2.831], [-6.153, -1.776, 2.831], [-1.538, 6.217, 2.831], [-3.077, -1.776, 2.831], [-4.615, 0.888, 2.831], [-6.153, 3.553, 2.831], [-1.537, 0.888, 4.719], [-3.073, 3.558, 4.721], [-6.151, -1.775, 4.721], [-1.536, 6.216, 4.721], [-3.08, -1.776, 4.722], [-4.615, 0.89, 4.721], [-6.149, 3.549, 4.721], [-6.147, -3.554, 5.341], [-1.532, 4.442, 5.352], [-4.617, -0.884, 5.353], [-6.152, 1.773, 5.353], [-1.54, -0.891, 5.341], [-3.076, 1.782, 5.342], [-4.613, 4.441, 5.354], [-3.076, 1.787, 7.227], [-6.14, -3.555, 7.226], [-1.543, -0.895, 7.227], [-4.612, 4.441, 7.245], [-6.156, 1.771, 7.253], [-4.615, -0.878, 7.251], [-1.527, 4.44, 7.25], [-1.548, 7.992, 7.844], [-1.526, 2.655, 7.844], [-3.069, 0.014, 7.845], [-4.604, -2.66, 7.885], [-4.617, 2.669, 7.888], [-3.074, 5.321, 7.885], [-6.151, 0.0, 7.906], [-0.022, 0.011, 9.748], [-3.048, 0.019, 9.746], [-1.529, 2.638, 9.746], [-4.675, -2.601, 9.743], [-2.986, 5.356, 9.742], [-4.629, 2.578, 9.749], [-6.15, 0.0, 9.898], [-6.117, -3.547, 10.362], [-1.547, -0.916, 10.373], [-3.086, 1.803, 10.372], [-4.563, -0.884, 10.387], [-1.559, 4.4, 10.388], [-6.172, 1.816, 10.384], [-4.61, 4.446, 10.905], [-6.797, 3.028, 12.562], [-2.32, 3.287, 12.577], [-3.213, -0.963, 12.573], [-2.164, 6.051, 13.254], [-4.442, 1.529, 13.234], [-5.701, -2.238, 13.251], [-1.527, 0.895, 14.153], [-4.628, 4.46, 14.198], [-6.146, -0.005, 14.971], [-3.444, -0.888, 15.349], [-6.717, 2.753, 15.352], [-2.15, 3.432, 15.355], [-2.471, 6.16, 16.589], [-4.198, 1.672, 16.605], [-5.659, -2.581, 16.449], [-6.156, -0.05, 17.693], [-1.542, 0.864, 17.384], [-4.628, 4.426, 17.18], [-3.518, -1.01, 18.304], [-6.608, 2.732, 18.246], [-2.199, 3.523, 18.275], [-2.446, 6.328, 19.512], [-4.036, 1.638, 19.502], [-5.863, -2.719, 19.44]]}}, {"contact_face": "(111)", "contact_strains_percent": [-3.6, -3.6], "area_angstrom2": 73.8, "formula": "C81Au23Sc26Si83", "electron_barrier_eV": 1.01, "hole_barrier_eV": 1.9, "interface_energy_J_per_m2": 1.41, "rough_electron_barrier_at_the_opposite_face_eV": 1.01, "k_mesh": [4, 4, 1], "largest_force_eV_per_angstrom": 0.048, "relaxation_settled": true, "thickest_mixed_layer_angstrom": 0.1, "contact_atoms": 49, "contact_atoms_over_3.6_angstrom_from_the_semiconductors": 31, "structure_from_the_learned_potential": {"lattice_angstrom": [[9.23, 0.0, 0.0], [-4.615, 7.993, 0.0], [-2.445, 4.097, 36.618]], "species": ["Au", "Au", "Au", "Au", "Sc", "Sc", "Sc", "Sc", "Au", "Au", "Au", "Au", "Sc", "Sc", "Sc", "Sc", "Sc", "Sc", "C", "C", "C", "C", "C", "C", "C", "C", "C", "Si", "Si", "Si", "Si", "Si", "Si", "Si", "Si", "Si", "C", "C", "C", "C", "C", "C", "C", "C", "C", "Si", "Si", "Si", "Si", "Si", "Si", "Si", "Si", "Si", "C", "C", "C", "C", "C", "C", "C", "C", "C", "Si", "Si", "Si", "Si", "Si", "Si", "Si", "Si", "Si", "C", "C", "C", "C", "C", "C", "C", "C", "C", "Si", "Si", "Si", "Si", "Si", "Si", "Si", "Si", "Si", "C", "C", "C", "C", "C", "C", "C", "C", "C", "Si", "Si", "Si", "Si", "Si", "Si", "Si", "Si", "Si", "C", "C", "C", "C", "C", "C", "C", "C", "C", "Si", "Si", "Si", "Si", "Si", "Si", "Si", "Si", "Si", "C", "C", "C", "C", "C", "C", "C", "C", "C", "Si", "Si", "Si", "Si", "Si", "Si", "Si", "Si", "Si", "C", "C", "C", "C", "C", "C", "C", "C", "C", "Si", "Si", "Si", "Si", "Si", "Si", "Si", "Si", "Si", "C", "C", "C", "C", "C", "C", "C", "C", "C", "Si", "Si", "Si", "Si", "Si", "Si", "Si", "Si", "Si", "Si", "Si", "Au", "Sc", "Au", "Au", "Sc", "Sc", "Sc", "Au", "Au", "Au", "Au", "Sc", "Sc", "Sc", "Sc", "Au", "Au", "Au", "Au", "Sc", "Sc", "Sc", "Sc", "Au", "Au", "Au", "Au", "Sc", "Sc", "Sc", "Sc"], "cartesian_positions_angstrom": [[-0.673, 2.182, -15.738], [3.779, 2.241, -16.144], [-3.091, 6.278, -16.182], [1.524, 6.244, -14.768], [4.348, 4.623, -14.74], [-1.355, 4.668, -14.678], [6.063, 1.547, -14.654], [1.623, 0.843, -14.826], [1.541, 3.558, -13.83], [3.856, -0.438, -13.789], [8.467, -0.417, -13.808], [6.11, 3.6, -12.676], [-3.087, 6.605, -12.301], [3.556, 2.069, -12.3], [6.154, 0.134, -11.946], [-0.507, 2.075, -12.358], [3.2, 5.261, -11.96], [-0.12, 5.261, -11.947], [1.539, 6.211, -10.537], [3.104, 3.536, -10.419], [-0.031, 3.538, -10.432], [4.618, 0.921, -10.411], [7.685, 0.92, -10.425], [6.151, 3.552, -10.341], [1.539, 0.881, -10.42], [-1.571, 6.197, -10.421], [4.649, 6.199, -10.422], [0.013, 1.765, -9.742], [1.536, 4.371, -9.789], [3.056, 1.761, -9.723], [3.134, 7.135, -9.791], [-0.058, 7.136, -9.789], [4.654, 4.416, -9.751], [-1.58, 4.416, -9.754], [6.153, 1.824, -9.749], [-3.074, 7.124, -9.714], [1.536, 4.444, -7.893], [-0.001, 1.776, -7.861], [3.076, 1.778, -7.854], [3.072, 7.101, -7.894], [0.003, 7.1, -7.892], [-1.537, 4.443, -7.862], [4.612, 4.442, -7.859], [6.151, 1.774, -7.862], [-3.078, 7.102, -7.838], [1.536, 2.667, -7.235], [3.074, 5.327, -7.244], [-0.001, 5.326, -7.242], [-1.542, 2.665, -7.236], [4.617, 2.665, -7.229], [9.224, 0.002, -7.23], [3.081, 0.001, -7.229], [6.152, 0.001, -7.248], [6.152, 5.32, -7.222], [-0.003, 0.001, -5.344], [7.692, 2.663, -5.351], [6.152, 5.326, -5.338], [-1.536, 7.994, -5.345], [1.535, 2.666, -5.352], [0.005, 5.329, -5.35], [1.538, 7.985, -5.356], [4.613, 2.663, -5.344], [3.067, 5.33, -5.35], [3.076, 7.106, -4.72], [6.154, 1.774, -4.724], [4.611, 4.438, -4.72], [-3.076, 7.104, -4.721], [-0.003, 1.779, -4.718], [-1.537, 4.438, -4.721], [0.0, 7.105, -4.72], [3.075, 1.779, -4.718], [1.537, 4.437, -4.717], [3.077, 7.105, -2.831], [6.153, 1.776, -2.831], [4.615, 4.441, -2.831], [-3.077, 7.105, -2.831], [0.0, 1.776, -2.831], [-1.538, 4.441, -2.831], [0.0, 7.105, -2.831], [3.077, 1.776, -2.831], [1.538, 4.441, -2.831], [1.538, 6.217, -2.204], [4.615, 0.888, -2.204], [3.077, 3.553, -2.204], [4.615, 6.217, -2.204], [7.692, 0.888, -2.204], [6.153, 3.553, -2.204], [-1.538, 6.217, -2.204], [1.538, 0.888, -2.204], [0.0, 3.553, -2.204], [1.538, 6.217, -0.317], [4.615, 0.888, -0.317], [3.077, 3.553, -0.317], [4.615, 6.217, -0.317], [7.692, 0.888, -0.317], [6.153, 3.553, -0.317], [-1.538, 6.217, -0.317], [1.538, 0.888, -0.317], [0.0, 3.553, -0.317], [0.0, 0.0, 0.314], [7.692, 2.664, 0.314], [6.153, 5.329, 0.314], [-1.538, 7.993, 0.314], [1.538, 2.664, 0.314], [0.0, 5.329, 0.314], [1.538, 7.993, 0.314], [4.615, 2.664, 0.314], [3.077, 5.329, 0.314], [0.0, 0.0, 2.206], [7.692, 2.664, 2.206], [6.153, 5.329, 2.206], [-1.538, 7.993, 2.206], [1.538, 2.664, 2.206], [0.0, 5.329, 2.206], [1.538, 7.993, 2.206], [4.615, 2.664, 2.206], [3.077, 5.329, 2.206], [1.538, 6.217, 2.831], [4.615, 0.888, 2.831], [3.077, 3.553, 2.831], [4.615, 6.217, 2.831], [7.692, 0.888, 2.831], [6.153, 3.553, 2.831], [-1.538, 6.217, 2.831], [1.538, 0.888, 2.831], [0.0, 3.553, 2.831], [1.537, 6.221, 4.726], [4.611, 0.9, 4.73], [3.078, 3.551, 4.729], [4.619, 6.219, 4.728], [7.69, 0.9, 4.727], [6.147, 3.554, 4.712], [-1.544, 6.218, 4.722], [1.543, 0.894, 4.738], [0.004, 3.549, 4.718], [3.08, 7.114, 5.345], [6.146, 1.784, 5.348], [4.612, 4.436, 5.341], [-3.075, 7.116, 5.354], [0.005, 1.779, 5.356], [-1.54, 4.434, 5.317], [-0.009, 7.117, 5.337], [3.079, 1.782, 5.372], [1.542, 4.438, 5.338], [-1.545, 4.417, 7.192], [3.085, 7.117, 7.235], [1.542, 4.433, 7.233], [4.614, 4.429, 7.239], [-0.022, 7.107, 7.232], [6.144, 1.771, 7.25], [-3.074, 7.124, 7.259], [0.022, 1.768, 7.268], [3.083, 1.783, 7.314], [-3.067, 5.33, 7.797], [-0.017, 5.318, 7.792], [3.077, 5.34, 7.827], [1.529, 7.979, 7.834], [7.697, 2.646, 7.852], [-0.002, 0.002, 7.898], [4.627, 2.667, 7.916], [1.543, 2.673, 7.918], [-1.539, 7.998, 7.919], [-3.059, 5.327, 9.658], [-0.038, 5.294, 9.657], [3.077, 5.357, 9.716], [1.513, 7.952, 9.712], [7.704, 2.622, 9.748], [9.222, 0.006, 9.835], [1.553, 2.695, 9.877], [4.637, 2.669, 9.899], [-1.536, 7.981, 9.928], [4.635, 4.514, 10.329], [-1.559, 4.404, 10.316], [1.519, 4.518, 10.342], [3.042, 7.111, 10.412], [0.03, 7.021, 10.378], [6.204, 1.702, 10.405], [-3.118, 7.046, 10.416], [-0.001, 1.796, 10.497], [3.081, 1.795, 10.583], [5.562, 5.724, 12.488], [0.498, 5.708, 12.49], [3.075, 5.389, 12.666], [4.945, 3.02, 12.667], [6.17, 0.592, 12.666], [-1.611, 4.456, 12.743], [1.381, 2.911, 12.744], [8.978, 0.176, 12.766], [-1.44, 7.89, 12.948], [-0.984, 2.339, 14.476], [1.389, 6.524, 14.66], [-3.235, 6.419, 14.817], [3.498, 2.252, 14.8], [3.51, 4.966, 15.439], [6.049, 1.043, 15.474], [-0.695, 4.925, 15.438], [1.174, 1.083, 15.638], [3.619, 7.548, 16.631], [5.99, 3.727, 15.924], [-0.983, 7.661, 16.113], [1.371, 3.649, 17.053], [3.917, 2.239, 17.541], [1.133, 6.444, 17.661], [-1.197, 2.532, 17.644], [-2.983, 6.144, 17.646], [6.016, 1.012, 18.984], [3.685, 4.95, 18.329], [1.4, 1.065, 18.466], [-0.888, 4.98, 19.029], [1.765, 3.5, 19.918], [-1.053, 8.013, 19.983], [5.605, 3.623, 20.012], [3.861, 7.548, 19.395]]}, "structure_relaxed_in_r2scan": {"lattice_angstrom": [[9.23, 0.0, 0.0], [-4.615, 7.993, 0.0], [-2.448, 4.179, 36.589]], "species": ["Au", "Au", "Au", "Au", "Sc", "Sc", "Sc", "Sc", "Au", "Au", "Au", "Au", "Sc", "Sc", "Sc", "Sc", "Sc", "Sc", "C", "C", "C", "C", "C", "C", "C", "C", "C", "Si", "Si", "Si", "Si", "Si", "Si", "Si", "Si", "Si", "C", "C", "C", "C", "C", "C", "C", "C", "C", "Si", "Si", "Si", "Si", "Si", "Si", "Si", "Si", "Si", "C", "C", "C", "C", "C", "C", "C", "C", "C", "Si", "Si", "Si", "Si", "Si", "Si", "Si", "Si", "Si", "C", "C", "C", "C", "C", "C", "C", "C", "C", "Si", "Si", "Si", "Si", "Si", "Si", "Si", "Si", "Si", "C", "C", "C", "C", "C", "C", "C", "C", "C", "Si", "Si", "Si", "Si", "Si", "Si", "Si", "Si", "Si", "C", "C", "C", "C", "C", "C", "C", "C", "C", "Si", "Si", "Si", "Si", "Si", "Si", "Si", "Si", "Si", "C", "C", "C", "C", "C", "C", "C", "C", "C", "Si", "Si", "Si", "Si", "Si", "Si", "Si", "Si", "Si", "C", "C", "C", "C", "C", "C", "C", "C", "C", "Si", "Si", "Si", "Si", "Si", "Si", "Si", "Si", "Si", "C", "C", "C", "C", "C", "C", "C", "C", "C", "Si", "Si", "Si", "Si", "Si", "Si", "Si", "Si", "Si", "Si", "Si", "Au", "Sc", "Au", "Au", "Sc", "Sc", "Sc", "Au", "Au", "Au", "Au", "Sc", "Sc", "Sc", "Sc", "Au", "Au", "Au", "Au", "Sc", "Sc", "Sc", "Sc", "Au", "Au", "Au", "Au", "Sc", "Sc", "Sc", "Sc"], "cartesian_positions_angstrom": [[-0.773, 2.214, -16.201], [3.822, 2.196, -16.116], [-3.07, 6.228, -16.162], [1.501, 6.225, -14.682], [4.407, 4.575, -14.714], [-1.296, 4.586, -14.738], [6.162, 1.529, -14.704], [1.525, 0.879, -14.844], [1.547, 3.539, -13.776], [3.809, -0.42, -13.809], [8.463, -0.444, -13.761], [6.171, 3.56, -12.742], [-3.07, 6.623, -12.349], [3.499, 2.015, -12.353], [6.153, 0.148, -11.936], [-0.407, 2.015, -12.34], [3.208, 5.254, -11.931], [-0.13, 5.253, -11.94], [1.537, 6.218, -10.533], [3.103, 3.542, -10.427], [-0.029, 3.542, -10.423], [4.618, 0.918, -10.425], [7.687, 0.919, -10.423], [6.155, 3.554, -10.363], [1.536, 0.89, -10.427], [-1.562, 6.201, -10.425], [4.638, 6.202, -10.426], [0.017, 1.767, -9.731], [1.538, 4.37, -9.788], [3.056, 1.766, -9.737], [3.138, 7.142, -9.787], [-0.063, 7.142, -9.787], [4.667, 4.412, -9.755], [-1.59, 4.413, -9.754], [6.153, 1.837, -9.755], [-3.077, 7.13, -9.735], [1.538, 4.446, -7.893], [-0.002, 1.778, -7.853], [3.077, 1.778, -7.856], [3.072, 7.104, -7.893], [0.003, 7.104, -7.893], [-1.538, 4.443, -7.857], [4.613, 4.443, -7.859], [6.152, 1.777, -7.858], [-3.078, 7.105, -7.855], [1.538, 2.668, -7.234], [3.077, 5.329, -7.251], [-0.002, 5.33, -7.25], [-1.543, 2.668, -7.23], [4.617, 2.667, -7.231], [9.227, -0.0, -7.234], [3.078, 0.0, -7.235], [6.152, 0.003, -7.25], [6.153, 5.327, -7.23], [-0.004, -0.001, -5.344], [7.69, 2.666, -5.338], [6.152, 5.33, -5.339], [-1.536, 7.993, -5.344], [1.538, 2.669, -5.344], [0.002, 5.331, -5.351], [1.538, 7.992, -5.351], [4.614, 2.666, -5.339], [3.074, 5.331, -5.352], [3.073, 7.104, -4.72], [6.153, 1.775, -4.719], [4.613, 4.442, -4.719], [-3.077, 7.104, -4.718], [-0.002, 1.778, -4.718], [-1.537, 4.442, -4.719], [0.002, 7.104, -4.72], [3.077, 1.778, -4.718], [1.538, 4.445, -4.72], [3.077, 7.105, -2.831], [6.153, 1.776, -2.831], [4.615, 4.441, -2.831], [-3.077, 7.105, -2.831], [0.0, 1.776, -2.831], [-1.538, 4.441, -2.831], [0.0, 7.105, -2.831], [3.077, 1.776, -2.831], [1.538, 4.441, -2.831], [1.538, 6.217, -2.204], [4.615, 0.888, -2.204], [3.077, 3.553, -2.204], [4.615, 6.217, -2.204], [7.692, 0.888, -2.204], [6.153, 3.553, -2.204], [-1.538, 6.217, -2.204], [1.538, 0.888, -2.204], [0.0, 3.553, -2.204], [1.538, 6.217, -0.317], [4.615, 0.888, -0.317], [3.077, 3.553, -0.317], [4.615, 6.217, -0.317], [7.692, 0.888, -0.317], [6.153, 3.553, -0.317], [-1.538, 6.217, -0.317], [1.538, 0.888, -0.317], [0.0, 3.553, -0.317], [0.0, 0.0, 0.314], [7.692, 2.664, 0.314], [6.153, 5.329, 0.314], [-1.538, 7.993, 0.314], [1.538, 2.664, 0.314], [0.0, 5.329, 0.314], [1.538, 7.993, 0.314], [4.615, 2.664, 0.314], [3.077, 5.329, 0.314], [0.0, 0.0, 2.206], [7.692, 2.664, 2.206], [6.153, 5.329, 2.206], [-1.538, 7.993, 2.206], [1.538, 2.664, 2.206], [0.0, 5.329, 2.206], [1.538, 7.993, 2.206], [4.615, 2.664, 2.206], [3.077, 5.329, 2.206], [1.538, 6.217, 2.831], [4.615, 0.888, 2.831], [3.077, 3.553, 2.831], [4.615, 6.217, 2.831], [7.692, 0.888, 2.831], [6.153, 3.553, 2.831], [-1.538, 6.217, 2.831], [1.538, 0.888, 2.831], [0.0, 3.553, 2.831], [1.541, 6.216, 4.717], [4.618, 0.887, 4.726], [3.084, 3.548, 4.722], [4.623, 6.216, 4.72], [7.696, 0.894, 4.721], [6.16, 3.547, 4.714], [-1.54, 6.214, 4.717], [1.546, 0.893, 4.726], [0.005, 3.549, 4.714], [3.084, 7.11, 5.332], [6.154, 1.777, 5.356], [4.627, 4.432, 5.342], [-3.071, 7.113, 5.349], [0.007, 1.778, 5.354], [-1.533, 4.434, 5.338], [-0.004, 7.1, 5.343], [3.087, 1.777, 5.367], [1.542, 4.435, 5.337], [-1.529, 4.428, 7.219], [3.088, 7.115, 7.206], [1.55, 4.434, 7.219], [4.641, 4.432, 7.229], [-0.008, 7.093, 7.228], [6.154, 1.77, 7.257], [-3.068, 7.125, 7.239], [0.014, 1.779, 7.251], [3.096, 1.78, 7.286], [-3.05, 5.347, 7.838], [0.006, 5.312, 7.846], [3.096, 5.337, 7.802], [1.534, 7.969, 7.84], [7.698, 2.656, 7.878], [-0.001, 0.003, 7.88], [4.635, 2.672, 7.925], [1.551, 2.67, 7.891], [-1.527, 7.99, 7.905], [-3.024, 5.377, 9.7], [0.011, 5.282, 9.735], [3.118, 5.347, 9.654], [1.517, 7.936, 9.713], [7.693, 2.643, 9.776], [9.216, 0.014, 9.79], [1.568, 2.68, 9.808], [4.653, 2.688, 9.907], [-1.52, 7.989, 9.836], [4.67, 4.561, 10.328], [-1.554, 4.42, 10.389], [1.611, 4.484, 10.346], [3.052, 7.076, 10.39], [0.011, 7.039, 10.397], [6.208, 1.682, 10.428], [-3.104, 7.125, 10.474], [0.012, 1.796, 10.452], [3.069, 1.768, 10.529], [4.939, 5.526, 12.6], [0.153, 6.052, 12.719], [2.417, 5.187, 12.633], [4.765, 2.916, 12.575], [6.173, 0.605, 12.703], [-1.899, 4.592, 12.789], [1.333, 2.724, 12.737], [8.977, 0.138, 12.641], [-1.665, 7.982, 12.954], [-0.996, 2.324, 14.457], [1.403, 6.611, 14.785], [-3.315, 6.453, 14.736], [3.445, 2.249, 14.812], [3.49, 4.966, 15.413], [5.952, 1.122, 15.519], [-0.714, 4.959, 15.397], [1.134, 1.086, 15.667], [3.576, 7.595, 16.558], [5.998, 3.784, 15.856], [-1.058, 7.674, 16.164], [1.338, 3.678, 17.097], [3.89, 2.328, 17.568], [1.115, 6.482, 17.664], [-1.261, 2.617, 17.615], [-3.017, 6.135, 17.564], [5.97, 1.088, 18.975], [3.687, 5.019, 18.417], [1.445, 1.082, 18.6], [-0.87, 5.032, 19.008], [1.728, 3.576, 19.962], [-0.97, 8.079, 20.042], [5.608, 3.599, 20.087], [3.742, 7.69, 19.295]]}}], "notes_on_the_results": {"notes": ["the search could add or remove atoms at the chemical potentials given, as if from a reservoir, and the interface energy includes what that gained; had the two crystals been their only source, with pure elements left over, the same cells would give 1.81 J/m², or less if those elements reacted in turn"]}, "run_times": ["structure search with the learned potential PET-MAD, 2 runs (151 to 213 atoms): 454 to 972 s each on 16 vCPUs (AMD EPYC, Intel Xeon).", "r²SCAN relaxation in our DFT code, 2 runs (151 to 213 atoms): 111 to 479 s each on 16 vCPUs (AMD EPYC, Intel Xeon).", "r²SCAN single point in our DFT code (151 atoms): 728 s on 16 vCPUs (Intel Xeon).", "r²SCAN single point in our DFT code (213 atoms): 247 s on 16 vCPUs (AMD EPYC)."]}